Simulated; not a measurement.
{"formula": "Ba2Mn2Sb2O", "space_group": "P6_3/mmc", "property": "infrared spectrum", "method": {"name": "r²SCAN+rVV10, from the harmonic vibrations at Γ and the Born charges, with those charges from Berry phases, and with the electronic permittivity in PBEsol+U (U = 3.9 eV on Mn)", "program": "dft", "known_error": "In our tests of r²SCAN on 200 measured infrared and Raman lines of 41 crystals, half of the frequencies were within 1.6% and nine in ten within 7%, soft ones worst, but no intensity was compared with a measurement; none of those tests was on a magnet."}, "notes": ["By symmetry, the optical modes are 2A1g + 2E1g + 4E2g, seen in Raman spectra alone; 4A2u + 4E1u, seen in infrared spectra alone; and 4B1g + 3B2u + 3E2u, seen in neither.", "Only a few kinds of bond are examined in naming a mode's motion, so it may also stretch others.", "The magnetic order has less symmetry than the atoms, and the modes are averaged over its domains, so any splitting that it causes is left out.", "The lines are at their harmonic, transverse frequencies. Stability away from Γ wasn't calculated. Intensities are areas, averaged over directions and for a mole of the formula as it's written. A relative one has the largest as 100, and is null where symmetry forbids the line. Brackets give the direction of the field that is absorbed. Only the main shares of the kinetic energy are given.", "The values leave out spin–orbit coupling.", "The remaining notes are on the crystal's structure and ground state.", "A non-collinear magnetic order, of which none was calculated, may be lower.", "Without a U, the gap in r²SCAN+rVV10 of a compound with moments on an open d shell can be several times too narrow.", "r²SCAN+rVV10 can choose the wrong magnetic order, or give one to a crystal that really has none."], "caution": "Some of these results are doubtful; see the notes after them.", "values": {"infrared_active_lines": 8, "strongest_line_cm-1": 559, "its_intensity_km_per_mol": 1356, "total_intensity_km_per_mol": 3029, "highest_polar_longitudinal_frequency_cm-1": 597, "lines": [{"frequency_cm-1": 38, "symmetry": "E2g", "relative_intensity": null, "raman_active": true, "kinetic_energy": "Ba 38%, Sb 36%, Mn 22%"}, {"frequency_cm-1": 46, "symmetry": "E2u", "relative_intensity": null, "raman_active": false, "kinetic_energy": "Ba 55%, Sb 36%"}, {"frequency_cm-1": 54, "symmetry": "B1g", "relative_intensity": null, "raman_active": false, "kinetic_energy": "Ba 38%, Sb 35%, Mn 23%"}, {"frequency_cm-1": 65, "symmetry": "B2u", "relative_intensity": null, "raman_active": false, "kinetic_energy": "Sb 56%, Ba 42%"}, {"frequency_cm-1": 72, "symmetry": "E1u (⊥ c)", "relative_intensity": 0, "raman_active": false, "kinetic_energy": "Ba 95%"}, {"frequency_cm-1": 76, "symmetry": "E1g", "relative_intensity": null, "raman_active": true, "kinetic_energy": "Sb 75%, Mn 25%"}, {"frequency_cm-1": 90, "symmetry": "E2u", "relative_intensity": null, "raman_active": false, "kinetic_energy": "Ba 45%, Sb 40%, Mn 16%"}, {"frequency_cm-1": 99, "symmetry": "A1g", "relative_intensity": null, "raman_active": true, "kinetic_energy": "Sb 98%"}, {"frequency_cm-1": 102, "symmetry": "E2g", "relative_intensity": null, "raman_active": true, "kinetic_energy": "Ba 55%, Sb 41%"}, {"frequency_cm-1": 104, "symmetry": "E1u (⊥ c)", "relative_intensity": 20, "raman_active": false, "kinetic_energy": "Ba 56%, Sb 39%"}, {"frequency_cm-1": 105, "symmetry": "A2u (∥ c)", "relative_intensity": 2, "raman_active": false, "kinetic_energy": "Ba 67%, Sb 27%"}, {"frequency_cm-1": 111, "symmetry": "A2u (∥ c)", "relative_intensity": 13, "raman_active": false, "kinetic_energy": "Ba 70%, Sb 27%"}, {"frequency_cm-1": 118, "symmetry": "B1g", "relative_intensity": null, "raman_active": false, "kinetic_energy": "Sb 59%, Ba 39%"}, {"frequency_cm-1": 132, "symmetry": "B2u", "relative_intensity": null, "raman_active": false, "kinetic_energy": "Ba 58%, Sb 42%"}, {"frequency_cm-1": 148, "symmetry": "A2u (∥ c)", "relative_intensity": 0, "raman_active": false, "kinetic_energy": "Mn 66%, Ba 20%", "motion": "shifts Mn₂O groups"}, {"frequency_cm-1": 149, "symmetry": "B1g", "relative_intensity": null, "raman_active": false, "kinetic_energy": "Mn 66%, Ba 23%", "motion": "shifts Mn₂O groups"}, {"frequency_cm-1": 182, "symmetry": "E2u", "relative_intensity": null, "raman_active": false, "kinetic_energy": "Mn 75%, Sb 24%", "motion": "turns Mn₂O groups"}, {"frequency_cm-1": 182, "symmetry": "E1g", "relative_intensity": null, "raman_active": true, "kinetic_energy": "Mn 75%, Sb 25%", "motion": "turns Mn₂O groups"}, {"frequency_cm-1": 183, "symmetry": "E1u (⊥ c)", "relative_intensity": 28, "raman_active": false, "kinetic_energy": "Mn 73%, Sb 22%", "motion": "shifts Mn₂O groups"}, {"frequency_cm-1": 184, "symmetry": "E2g", "relative_intensity": null, "raman_active": true, "kinetic_energy": "Mn 73%, Sb 23%", "motion": "shifts Mn₂O groups"}, {"frequency_cm-1": 231, "symmetry": "A1g", "relative_intensity": null, "raman_active": true, "kinetic_energy": "Mn 98%", "motion": "stretches Mn–O symmetrically"}, {"frequency_cm-1": 231, "symmetry": "B2u", "relative_intensity": null, "raman_active": false, "kinetic_energy": "Mn 98%", "motion": "stretches Mn–O symmetrically"}, {"frequency_cm-1": 268, "symmetry": "E1u (⊥ c)", "relative_intensity": 59, "raman_active": false, "kinetic_energy": "O 96%", "motion": "bends Mn₂O groups"}, {"frequency_cm-1": 268, "symmetry": "E2g", "relative_intensity": null, "raman_active": true, "kinetic_energy": "O 96%", "motion": "bends Mn₂O groups"}, {"frequency_cm-1": 559, "symmetry": "A2u (∥ c)", "relative_intensity": 100, "raman_active": false, "kinetic_energy": "O 90%", "motion": "stretches Mn–O antisymmetrically"}, {"frequency_cm-1": 598, "symmetry": "B1g", "relative_intensity": null, "raman_active": false, "kinetic_energy": "O 90%", "motion": "stretches Mn–O antisymmetrically"}]}, "structure": {"cell": {"a": 4.703, "c": 19.81}, "sites": [["Ba", "2a", 0, 0, 0], ["Ba", "2b", 0, 0, 0.25], ["Mn", "4f", "1/3", "2/3", 0.1506], ["Sb", "4f", "1/3", "2/3", 0.6147], ["O", "2c", "1/3", "2/3", 0.25]], "relaxed_in": "r²SCAN+rVV10", "starting_structure": "a measured one from the Crystallography Open Database"}, "ground_state": {"method": "r²SCAN+rVV10", "program": "dft", "energy_above_hull_meV_per_atom": 0, "magnetic_order": "antiferromagnetic"}, "notes_on_the_results": {"notes": ["HSE06 gave no electronic permittivity. The response to a field didn't converge with the k-points of our usual mesh, and no finer one was run. So PBEsol stood in for HSE06, with a U of 3.9 eV on Mn. In our tests PBEsol+U's value was 8 to 34% above HSE06's in seven magnets, and 81% in one with a narrow gap, so it doesn't compare well with another crystal's in HSE06.", "The Born charges, as means over directions and each element's atoms, are 2.64 for Ba, 1.78 for Mn, −2.86 for Sb and −3.12 for O. A line's dipole needn't follow from the mean Born charges, since their principal values run from −3.28 to −2.04 for Sb and from −4.60 to −2.37 for O.", "The remaining notes are on the crystal's structure and ground state.", "In its magnetic order, a distortion strains the crystal by up to 0.4% and shifts atoms by up to 0.02 Å, which is averaged out in the structure that is given."]}, "run_times": {"this_property": ["r²SCAN+rVV10 finite-difference Γ-point phonons with their ground state (28 atoms, 30 k-points, spin-polarised): 58 min on 16 vCPUs (AMD EPYC).", "r²SCAN+rVV10 single point with Berry-phase polarisation, 17 runs (28 atoms, 80 k-points, spin-polarised): 5.4 to 20 min each on 16 vCPUs (AMD EPYC), summing to 3.2 h.", "HSE06 single point (28 atoms, 12 k-points, spin-polarised): 71 s on 16 vCPUs (AMD EPYC).", "HSE06 DFPT permittivity and Born charges with their ground state (28 atoms, 12 k-points, spin-polarised): 2.0 h on 32 vCPUs (AMD EPYC).", "PBEsol+U single point (28 atoms, 18 k-points, spin-polarised): 30 s on 4 vCPUs (AMD EPYC).", "PBEsol+U single point (28 atoms, 48 k-points, spin-polarised): 24 s on 16 vCPUs (AMD EPYC).", "PBEsol+U single point with band energies, 3 runs (28 atoms, 48 k-points, spin-polarised): from 31 s (bands at 15 k-points) to 53 s (bands at 56 k-points) on 16 vCPUs (AMD EPYC), summing to 2.0 min.", "PBEsol+U DFPT permittivity and Born charges with their ground state, 2 runs (28 atoms, spin-polarised): 26 min (30 k-points, 144-point k-mesh for the field's response in a reduced basis) and 3.0 h (120 k-points) on 32 vCPUs (Intel Xeon).", "Together these used 240 vCPU-hours."]}}